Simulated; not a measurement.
{"material": "amorphous SiO₂/largely crystalline HfO₂ with an oxide layer of 75% W and 25% Ce", "family": "dipole layers between amorphous silica and largely crystalline hafnia", "design": {"dopant": "W", "codopant": "Ce", "share": 25}, "added_cations_1e14_per_cm2": {"Ce": 1.81, "W": 5.44}, "method": "Learned potentials made this structure. NEP89 quenched the two films, and PET-MAD relaxed them, and then, with every mass set to 25 u, melted the middle of the stack at 5000 K, held it at 3200 K for 4.5 ps, cooled it to 1400 K in 9 ps and then to 100 K, and relaxed it. r²SCAN at 500 eV (PAW, Γ point, dipole correction) then relaxed it for up to 12 steps, towards 0.12 eV/Å. Atoms tagged 0 stayed where the potentials put them, and those tagged 2 moved as one body. The undoped stacks' and crystalline oxides' values were calculated beforehand in the DFT code, with the same PAW files. A threshold shift is the vacuum step of a blank, which is the same stack with a layer of HfO₂, less this stack's.", "check_against_measurements": "This method missed its check: for six elements, differences between mean shifts were 0.32 V off, where 0.25 was allowed and predicting no change gives 0.44. That supports a large change's direction, and not its size. The other quantities are unchecked. No measured shift was compared for Ce. No measured shift was compared for W.", "limits": "There is no silicon channel, gate metal or fixed charge, and the layer was put at the interface by hand. The potentials have no explicit long-range electrostatics. PET-MAD's energies favour large dipoles more than r²SCAN's do, so it probably exaggerates differences between layers. The slab's free faces can set its gap. The melt's height is fixed by an assumed volume for each oxide, which the added thickness mostly repeats.", "note": "This is one small glass. Its step scatters from glass to glass by 0.6 to 1.2 V, depending on the layer, so only the mean of many is a prediction. A state's shares are as the DFT code divides it among the atoms, and another division would give other shares.", "zero_of_the_shifts": "The blank only adds HfO₂ to HfO₂, which should shift nothing, yet its vacuum step lies 0.26 ± 0.05 V from that of the stack with no layer, for an unknown cause. So the zero of these shifts is unsure by about that much, and those from the blank were mostly more negative than the measured ones.", "threshold_shift_of_all_cells_V": {"mean": -0.38, "standard_error": 0.066, "cells": 123, "mean_from_the_stack_with_no_layer": -0.108}, "r2SCAN": {"vacuum_step_hafnia_less_silica_eV": -0.387, "slab_gap_eV": 0.858, "highest_filled_state_shares": {"O": 0.96, "Si": 0.0, "Hf": 0.04, "W": 0.0, "Ce": 0.0}, "lowest_empty_state_shares": {"O": 0.04, "Si": 0.0, "Hf": 0.0, "W": 0.0, "Ce": 0.96}, "threshold_shift_V": -0.589, "largest_force_left_eV_per_angstrom": 0.733, "dopants": {"Ce": {"effective_coordination_number": 5.78, "oxygen_bond_angstrom": 2.301, "share_of_its_oxygens_on_Si": 0.31, "share_of_its_oxygens_on_Hf": 0.46}, "W": {"effective_coordination_number": 4.42, "oxygen_bond_angstrom": 1.828, "share_of_its_oxygens_on_Si": 0.16, "share_of_its_oxygens_on_Hf": 0.44}}, "Si_O_Si_bridges": 44, "oxygens_on_one_Si": 8, "O_O_bonds": 0}, "structure_from_the_learned_potentials": {"cell_angstrom": [10.5, 10.5, 31.0], "elements": "O O O O O O Si O Si Si Si O O O O O Si Si Si O O O O O O Si Si Si O O O Si O O O O Si O O O O Si O O O O Si Si O O Si Si O O Si O O O O O Si Si Si Si O O O Si O O O Si O O Hf O O Hf O Hf O O O Hf O Hf O O O O Hf O Hf Hf Hf Hf O O O O O O Hf O O O Hf O Hf O O O O Hf O O Hf Hf O O O Hf O O Hf O Hf O O O Hf Hf O O O Hf Hf O O O O Hf O O W O W O O O O O O O O O Ce W O O Ce O O O W O O O W O W O O O", "tags": "101110011011010001010010011000100001011110010000100011110011111001010101211122122221221112212111211211222111121122221212211221122111221221112221111111111111111111111111111111", "positions_angstrom": [[8.071, 2.692, 10.007], [5.072, 6.774, 6.777], [5.237, 6.51, 10.459], [10.102, 0.72, 16.589], [0.428, 8.316, 12.234], [7.881, 7.636, 6.44], [1.552, 8.604, 6.782], [7.43, 8.131, 11.046], [5.005, 5.095, 9.708], [4.148, 9.952, 6.615], [7.599, 9.699, 11.487], [1.498, 6.095, 12.739], [2.979, 3.093, 6.684], [4.141, 2.031, 12.771], [3.766, 5.393, 8.507], [9.77, 1.144, 8.871], [4.413, 2.364, 6.916], [3.748, 9.459, 11.346], [8.202, 1.289, 9.275], [4.626, 3.959, 10.847], [1.189, 4.68, 8.266], [5.832, 3.13, 6.608], [0.694, 0.446, 12.955], [2.469, 7.542, 7.647], [9.342, 5.638, 5.718], [1.474, 7.259, 11.621], [3.834, 0.781, 13.786], [9.357, 4.074, 6.165], [6.7, 7.83, 8.631], [0.802, 9.751, 7.646], [1.054, 6.532, 10.226], [0.252, 5.694, 9.127], [4.373, 0.968, 6.067], [9.897, 6.681, 8.126], [2.63, 5.498, 6.184], [6.589, 4.734, 9.3], [3.447, 0.871, 9.069], [6.546, 9.91, 12.706], [0.592, 10.022, 10.338], [2.684, 1.074, 14.886], [7.923, 4.564, 11.667], [7.42, 2.819, 6.887], [1.883, 1.278, 8.885], [3.451, 4.584, 13.057], [0.444, 3.66, 6.077], [4.423, 2.023, 8.504], [1.805, 4.212, 6.809], [0.62, 0.262, 8.885], [5.118, 9.026, 10.595], [3.784, 10.035, 8.207], [9.432, 7.019, 6.586], [6.34, 7.835, 7.054], [3.68, 9.922, 12.898], [9.505, 4.906, 9.816], [6.109, 7.836, 10.152], [4.356, 2.521, 17.039], [8.34, 2.939, 5.479], [7.462, 1.465, 7.821], [2.806, 8.135, 11.265], [3.478, 0.382, 10.598], [4.498, 3.573, 12.453], [8.031, 4.289, 10.011], [1.952, 4.792, 13.574], [3.541, 6.37, 7.232], [8.438, 3.956, 7.563], [5.152, 0.4, 14.722], [2.795, 9.296, 5.909], [6.45, 9.966, 14.31], [5.598, 9.187, 6.49], [7.495, 0.106, 10.115], [0.24, 7.899, 6.043], [0.12, 9.866, 11.898], [7.793, 3.254, 23.502], [4.92, 3.772, 19.173], [10.204, 7.03, 20.955], [8.806, 3.112, 14.28], [7.792, 10.255, 23.503], [3.954, 1.5, 24.0], [8.321, 1.65, 18.321], [1.289, 6.75, 25.095], [7.837, 1.502, 25.46], [10.321, 6.752, 23.701], [10.32, 3.251, 23.703], [4.828, 3.307, 21.175], [2.584, 5.0, 25.471], [1.289, 3.25, 25.095], [2.885, 9.523, 19.299], [0.268, 7.99, 19.127], [9.334, 8.614, 21.897], [7.836, 5.002, 25.458], [6.544, 3.249, 25.089], [3.847, 8.552, 21.879], [9.206, 5.001, 23.987], [1.209, 3.304, 21.477], [10.389, 1.813, 18.352], [2.891, 6.809, 21.381], [0.143, 1.5, 25.516], [10.415, 0.233, 19.53], [1.168, 5.565, 21.265], [5.397, 1.499, 25.521], [6.194, 0.562, 17.331], [4.225, 1.499, 21.886], [1.29, 10.249, 25.096], [0.142, 5.001, 25.517], [2.543, 6.753, 23.514], [1.331, 1.357, 21.7], [6.285, 2.238, 18.467], [8.195, 7.049, 20.15], [8.163, 0.034, 16.992], [10.319, 10.25, 23.704], [7.371, 1.861, 12.337], [5.918, 9.726, 20.183], [5.067, 10.25, 23.708], [6.543, 6.749, 25.089], [2.584, 1.503, 25.472], [5.396, 8.499, 25.52], [4.175, 10.268, 20.791], [9.207, 1.5, 23.988], [2.01, 1.722, 18.098], [2.542, 3.254, 23.512], [7.794, 6.754, 23.502], [7.065, 6.244, 21.616], [6.582, 2.175, 20.507], [2.584, 8.502, 25.469], [3.956, 8.5, 23.998], [5.23, 8.426, 17.56], [6.611, 8.16, 19.229], [5.396, 5.0, 25.52], [7.836, 8.501, 25.457], [7.785, 10.463, 15.031], [0.116, 10.318, 21.419], [8.243, 3.15, 21.165], [0.142, 8.499, 25.517], [5.068, 3.25, 23.708], [9.161, 1.459, 21.884], [6.544, 10.249, 25.09], [9.207, 8.5, 23.987], [4.567, 6.283, 15.793], [4.408, 1.204, 19.16], [3.881, 5.04, 21.904], [5.068, 6.749, 23.706], [3.954, 5.0, 23.999], [2.542, 10.256, 23.513], [9.022, 5.101, 21.837], [7.585, 3.383, 13.039], [1.262, 8.266, 21.414], [5.902, 7.204, 16.259], [0.257, 3.34, 16.627], [2.377, 9.041, 16.897], [2.927, 6.888, 19.3], [2.06, 5.047, 15.183], [7.368, 6.114, 15.957], [7.015, 3.592, 16.9], [10.057, 5.662, 15.124], [6.372, 6.31, 18.111], [2.78, 3.251, 20.293], [0.472, 1.752, 14.642], [0.614, 5.171, 16.361], [10.239, 3.121, 20.085], [6.108, 8.46, 14.9], [3.918, 0.089, 17.265], [7.744, 4.194, 19.295], [2.331, 4.446, 17.781], [1.271, 6.731, 17.167], [7.7, 5.037, 17.678], [7.963, 8.814, 17.837], [9.458, 5.386, 17.642], [5.608, 7.033, 20.645], [1.902, 8.058, 18.389], [6.494, 4.391, 21.634], [3.24, 3.091, 18.363], [1.076, 3.434, 13.458], [9.035, 10.016, 12.074], [5.841, 3.883, 13.393]]}, "structure_after_r2SCAN": {"cell_angstrom": [10.5, 10.5, 31.0], "elements": "O O O O O O Si O Si Si Si O O O O O Si Si Si O O O O O O Si Si Si O O O Si O O O O Si O O O O Si O O O O Si Si O O Si Si O O Si O O O O O Si Si Si Si O O O Si O O O Si O O Hf O O Hf O Hf O O O Hf O Hf O O O O Hf O Hf Hf Hf Hf O O O O O O Hf O O O Hf O Hf O O O O Hf O O Hf Hf O O O Hf O O Hf O Hf O O O Hf Hf O O O Hf Hf O O O O Hf O O W O W O O O O O O O O O Ce W O O Ce O O O W O O O W O W O O O", "tags": "101110011011010001010010011000100001011110010000100011110011111001010101211122122221221112212111211211222111121122221212211221122111221221112221111111111111111111111111111111", "positions_angstrom": [[7.96, 2.712, 9.965], [5.072, 6.774, 6.777], [5.216, 6.552, 10.44], [10.223, 1.265, 16.372], [0.634, 8.36, 12.281], [7.881, 7.636, 6.44], [1.552, 8.604, 6.782], [7.402, 8.126, 11.095], [5.023, 5.138, 9.683], [4.148, 9.952, 6.615], [7.66, 9.698, 11.475], [1.88, 6.159, 12.573], [2.979, 3.093, 6.684], [4.061, 2.039, 12.563], [3.766, 5.393, 8.507], [9.77, 1.144, 8.871], [4.413, 2.364, 6.916], [3.802, 9.511, 11.311], [8.202, 1.289, 9.275], [4.678, 3.984, 10.797], [1.189, 4.68, 8.266], [5.832, 3.13, 6.608], [0.71, 0.532, 12.876], [2.469, 7.542, 7.647], [9.342, 5.638, 5.718], [1.601, 7.326, 11.529], [3.829, 0.869, 13.666], [9.357, 4.074, 6.165], [6.7, 7.83, 8.631], [0.802, 9.751, 7.646], [1.024, 6.586, 10.199], [0.252, 5.694, 9.127], [4.373, 0.968, 6.067], [9.897, 6.681, 8.126], [2.63, 5.498, 6.184], [6.61, 4.818, 9.255], [3.447, 0.871, 9.069], [6.604, 10.257, 12.565], [0.584, 10.0, 10.321], [2.725, 1.262, 14.775], [7.964, 4.672, 11.605], [7.42, 2.819, 6.887], [1.883, 1.278, 8.885], [3.782, 4.604, 13.162], [0.444, 3.66, 6.077], [4.423, 2.023, 8.504], [1.805, 4.212, 6.809], [0.62, 0.262, 8.885], [5.182, 9.107, 10.569], [3.784, 10.035, 8.207], [9.432, 7.019, 6.586], [6.34, 7.835, 7.054], [3.706, 9.939, 12.878], [9.541, 4.841, 9.775], [6.111, 7.864, 10.154], [4.421, 3.128, 16.747], [8.34, 2.939, 5.479], [7.462, 1.465, 7.821], [2.878, 8.212, 11.066], [3.506, 0.428, 10.593], [4.629, 3.527, 12.381], [8.031, 4.313, 9.957], [2.243, 4.91, 13.503], [3.541, 6.37, 7.232], [8.438, 3.956, 7.563], [5.191, 0.678, 14.586], [2.795, 9.296, 5.909], [6.527, 10.31, 14.175], [5.598, 9.187, 6.49], [7.587, 0.07, 10.095], [0.24, 7.899, 6.043], [0.182, 9.865, 11.905], [7.993, 3.972, 23.255], [5.099, 4.386, 18.887], [10.355, 7.684, 20.764], [9.005, 3.569, 14.317], [7.992, 10.973, 23.256], [4.154, 2.218, 23.753], [8.48, 2.229, 18.136], [1.488, 7.467, 24.848], [8.036, 2.22, 25.213], [10.52, 7.469, 23.454], [10.52, 3.969, 23.456], [5.002, 4.006, 20.916], [2.783, 5.718, 25.224], [1.489, 3.967, 24.848], [3.077, 10.134, 19.024], [0.402, 8.532, 18.865], [9.537, 9.323, 21.659], [8.036, 5.72, 25.211], [6.743, 3.967, 24.842], [4.018, 9.256, 21.641], [9.406, 5.718, 23.74], [1.411, 3.99, 21.255], [10.524, 2.479, 18.208], [3.083, 7.502, 21.124], [0.342, 2.218, 25.268], [10.612, 0.844, 19.303], [1.352, 6.233, 21.044], [5.596, 2.217, 25.274], [6.327, 1.164, 17.131], [4.417, 2.203, 21.636], [1.489, 10.967, 24.848], [0.342, 5.719, 25.27], [2.742, 7.471, 23.266], [1.541, 2.039, 21.44], [6.455, 2.833, 18.264], [8.299, 7.757, 19.986], [8.276, 0.614, 16.82], [10.519, 10.968, 23.457], [8.257, 1.915, 12.348], [6.038, 10.407, 19.921], [5.267, 10.968, 23.461], [6.743, 7.467, 24.842], [2.783, 2.221, 25.225], [5.596, 9.217, 25.273], [4.31, 10.955, 20.568], [9.406, 2.218, 23.741], [2.135, 2.332, 17.891], [2.741, 3.972, 23.265], [7.994, 7.472, 23.255], [7.162, 6.958, 21.42], [6.76, 2.86, 20.294], [2.784, 9.22, 25.222], [4.155, 9.218, 23.751], [5.365, 8.987, 17.318], [6.721, 8.808, 19.015], [5.596, 5.718, 25.273], [8.035, 9.219, 25.21], [7.834, 10.894, 14.875], [0.324, 10.985, 21.194], [8.414, 3.853, 20.961], [0.342, 9.217, 25.27], [5.267, 3.968, 23.461], [9.369, 2.179, 21.646], [6.743, 10.967, 24.843], [9.407, 9.218, 23.74], [4.549, 6.754, 15.717], [4.528, 1.872, 18.926], [4.07, 5.741, 21.658], [5.267, 7.467, 23.459], [4.154, 5.717, 23.752], [2.741, 10.974, 23.266], [9.195, 5.82, 21.596], [7.881, 3.454, 12.983], [1.442, 8.928, 21.133], [5.933, 7.644, 16.104], [0.288, 3.916, 16.543], [2.484, 9.656, 16.661], [3.086, 7.496, 19.029], [2.224, 5.276, 15.079], [7.386, 6.558, 15.722], [7.183, 4.141, 16.731], [10.297, 6.135, 14.828], [6.547, 6.903, 17.928], [2.971, 3.918, 20.058], [0.555, 1.987, 14.486], [0.751, 5.682, 16.156], [10.427, 3.793, 19.845], [6.196, 8.793, 14.673], [4.019, 0.671, 17.091], [7.976, 4.856, 19.079], [2.42, 5.05, 17.617], [1.463, 7.31, 16.854], [7.865, 5.632, 17.45], [8.13, 9.436, 17.692], [9.596, 6.088, 17.353], [5.693, 7.7, 20.412], [2.019, 8.603, 18.106], [6.671, 5.094, 21.376], [3.387, 3.699, 18.12], [1.298, 3.613, 13.315], [9.097, 9.818, 12.109], [6.052, 3.512, 13.234]]}, "run_times": ["melt and quench of 2 cells with the learned potential PET-MAD, 64 runs (174 atoms): 2,205 to 5,605 s each on 4 vCPUs (AMD EPYC, Intel Xeon).", "r²SCAN relaxation, 128 runs (174 atoms): 479 to 16,549 s each on 16 vCPUs (AMD EPYC, Intel Xeon).", "HSE06 single point, 4 runs (174 atoms): 662 to 1,140 s each on 16 vCPUs (AMD EPYC, Intel Xeon)."]}